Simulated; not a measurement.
{"formula": "Ca3GeN3", "space_group": "R-3", "property": "orbital make-up of the electronic states", "method": {"name": "r²SCAN, with Löwdin's projections of the states", "program": "our DFT code", "known_error": "In our tests on 61 crystals, our DFT code and VASP agreed within 0.05 eV on a centre and 1 point on a share nine times in ten, but another choice of orbitals often changes a share by 10 to 60% of itself, and typically moves a centre by 0.1 eV, or by 0.3 for an early metal's d and 0.7 for a metal's p."}, "notes": ["Our DFT code projects the states on free atoms' orbitals, made orthogonal by Löwdin's method, and our own script averages over energy, so counts and shares are approximate.", "A shell's centre is the mean energy of the middle 80% of its filled states, over all its element's atoms, and its marks are the means around their 10% and 90% points. Its count includes its share of the bonds, so a formally empty shell has one too.", "What a shell has below the lowest energy that is counted, as in the 2s bands of N, O and F, is left out, so its count can be short.", "Energies are from the valence-band top, and states are counted down to −12 eV, or −17 for Ge 4s. A shell may have gaps between its marks, so its centre is a mean and needn't be a level. Weight in a distant band can pull a mark far out, and the centre too.", "The shares of the highest filled and the lowest empty state are means over any states that are degenerate with them. Those within 0.3 eV can differ, since a flatter band nearby can outweigh that state.", "The rest of the states lies in shells that aren't named, such as most elements' outer s, or in no orbital, as between the atoms. Most metals' empty p shells aren't projected on, so their neighbours' counts and shares take in part of that weight.", "The empty d shell of Ca is projected on for the shares, and not for the counts.", "The d shell of Ca is wide enough to take in part of the neighbours' states, so its weight in the filled states can be too high."], "values": {"filled_shells": {"Ge 4s": {"electrons_per_atom": 1.1, "centre_eV": -9.98, "lower_mark_eV": -15.1, "upper_mark_eV": -4.8}, "Ge 4p": {"electrons_per_atom": 1.6, "centre_eV": -3.81, "lower_mark_eV": -6.5, "upper_mark_eV": -1.6}, "N 2p": {"electrons_per_atom": 4.7, "centre_eV": -2.19, "lower_mark_eV": -4.4, "upper_mark_eV": -1.1}}, "shares_within_0.3_eV_of_the_valence_band_top_percent": {"N 2p": 63, "Ge 4p": 13, "Ca 3d": 11, "Ge 4s": 4, "the rest": 9}, "shares_within_0.3_eV_of_the_conduction_band_bottom_percent": {"Ca 3d": 46, "N 2p": 13, "Ge 4p": 6, "the rest": 34}, "shares_of_the_highest_filled_state_percent": {"N 2p": 63, "Ge 4p": 14, "Ca 3d": 12, "Ge 4s": 4, "the rest": 7}, "shares_of_the_lowest_empty_state_percent": {"Ca 3d": 46, "N 2p": 13, "Ge 4p": 9, "the rest": 31}}, "structure": {"cell": {"a": 9.176, "c": 9.29}, "sites": [["Ca", "18f", 0.047, 0.2783, 0.1754], ["Ge", "6c", 0, 0, 0.3695], ["N", "18f", 0.0425, 0.2143, 0.6951]], "relaxed_in": "r²SCAN", "starting_structure": "a calculated one from the Open Quantum Materials Database"}, "ground_state": {"method": "r²SCAN", "program": "our DFT code", "energy_above_hull_meV_per_atom": 0, "magnetic_order": "none"}, "notes_on_the_results": {"notes": ["The remaining notes are on the crystal's structure and ground state.", "At its size, the gap in r²SCAN is typically 20 to 40% too narrow, by our tests, and can be under half the real one."]}, "run_times": {"this_property": ["Our DFT code, r²SCAN single point with density of states, 2 runs (14 atoms, 5×5×5 k-mesh, 9×9×9 k-mesh for the density of states): 10 to 22 s each on 16 vCPUs.", "Of these, the runs added for the analysis of the shells used 5.9 vCPU-minutes.", "Of these, the runs added for the analysis of the band edges used 2.7 vCPU-minutes."]}}